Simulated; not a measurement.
{"formula": "Gd2Si2O7", "space_group": "C2/m", "property": "altermagnetism and spin splitting", "method": {"name": "r²SCAN", "program": "dft", "known_error": "Its classing of a given order agreed with a second analysis for all 137 antiferromagnets in our tests, so it is as sure as the calculated order and structure."}, "notes": ["These values belong to the calculated collinear order, which may well not be the real one, and another order would have others.", "The remaining notes are on the crystal's structure and ground state.", "The gap in r²SCAN is typically 20 to 30% too narrow, by our tests.", "r²SCAN can choose the wrong magnetic order, or give one to a crystal that really has none."], "caution": "The crystal's structure or ground state is in some doubt; see the notes after the results.", "structure": {"cell": {"a": 6.979, "b": 9.116, "c": 4.748, "beta": 101.49}, "sites": [["Gd", "4g", 0, 0.3054, 0], ["Si", "4i", 0.2164, 0, 0.4146], ["O", "2c", 0, 0, 0.5], ["O", "4i", 0.3763, 0, 0.7136], ["O", "8j", 0.2358, 0.1469, 0.2257]], "relaxed_in": "r²SCAN", "starting_structure": "a calculated one from the Alexandria database"}, "values": {"is_altermagnet": false, "largest_spin_moment_within_a_sphere_μB": 6.86}, "ground_state": {"method": "r²SCAN", "program": "dft", "energy_above_hull_meV_per_atom": 9, "magnetic_order": "antiferromagnetic"}, "notes_on_the_results": {"notes": ["In the calculated order, spins are opposed in all of the Gd–Gd pairs at 3.55 Å and in all at 3.63 Å. The real crystal's pattern can be another.", "It isn't an altermagnet, since an inversion takes one spin's atoms to the other's, which makes the two spins' bands the same at every k-point. None of the orders that were searched is one.", "The remaining notes are on the crystal's structure and ground state.", "The crystal lies 9 meV per atom above another structure of this formula, a measured one (COD 8103805) in space group P-1."]}}